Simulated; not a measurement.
{"guest": "C", "face": "ε-TaN(10-11)", "about": "C on the face and between the atoms under it. That bears on whether it gathers at the face of a growing film of TaN, or is buried in it. The face was cut from the crystal with a = 5.21, c = 2.91 Å, with N outermost.", "coverage": "1 C atom in the cell, or 1.2 on each nm²", "method": "Plane-wave PAW DFT in VASP 6.6.1, with its usual datasets at 450 eV. rev-vdW-DF2 made the structures, from the proposals of the learned potential PET-MAD. RPBE, BEEF-vdW and r²SCAN+rVV10 are single points on those, with all lengths scaled to each one's own lattice. The face is an ideal one, in a small cell with no other defect, and energies are electronic unless they say otherwise. The slab is Ta45N45, 11.6 Å thick with its lowest 33 atoms held, in a cell of 0.84 nm² by 25.2 Å. Its k-mesh is 2×2 shifted for structures and 4×4 shifted for energies, which are extrapolated from a Gaussian smearing of 0.2 eV, and have a dipole correction. The slab's runs have no spin, and each state was tested for a magnet from one start in rev-vdW-DF2. Against rev-vdW-DF2's, lengths are +0.8% in RPBE, +0.4% in BEEF-vdW, -0.2% in r²SCAN+rVV10. A depth is measured from the surface that a ball of radius 4 Å traces as it rolls over the film's nuclei. An atom is on the face where that is negative, shallow down to 2.15 Å, and deep from there to 4.3 Å.", "search": "PET-MAD relaxed 224 starts of the atom, on the face and under it, and found 60 minima that leave the other atoms on their sites. DFT relaxed the lowest few of each zone. A zone's state is the lowest that ended there. Any structure in which whole planes of the film had slid was set aside, even if lower, since these values are for the unfaulted film. PET-MAD then tried 96 bands between near minima, and 48 pushes of the atom. A top is the highest saddle that DFT converged on the lowest route that was found between two states, and was followed down on both sides. A route may begin at any site on the face whose depth is less than −0.8 Å, since moves along the face are taken to be easier. A lower state or route may exist, and a hop this near the face needn't have the bulk's barrier. Last, as a test, each buried state with a film atom over 0.6 Å off its clean site was shaken at random, by about 0.08 Å an atom, and relaxed again. One such shake can miss an unstable state.", "known_errors": ["Our check against measurements, mostly quoted ones, had only lone atoms in pure metals, with no halogen and only two on a lattice site. It added the interstitials' zero-point energies. For the deepest H's energy against the enthalpy of solution in the bulk, in 14 cases (H), rev-vdW-DF2 was off by a mean 0.11 eV (24% of their mean size), and by 21% in the changes between them, which met our mark. The first figure is 42% in RPBE, 52% in BEEF-vdW and 23% in r²SCAN+rVV10. For the face's state against the deepest, beside the enthalpy of segregation, in 15 cases (C, S, Si and H), rev-vdW-DF2 was off by a mean 0.29 eV (23% of their mean size), and by 56% in the changes between them, which missed our mark. The first figure is 25% in RPBE, 25% in BEEF-vdW and 30% in r²SCAN+rVV10. Those on a lattice site were off by 0.70 eV (50%) and 0.75 eV (79%), against measurements that we had marked beforehand as weak.", "For the barriers against measured ones, most of which are of diffusion in the bulk and were set beside the inner hop's, in 15 cases (C, H, N and O), rev-vdW-DF2 was off by a mean 0.24 eV (18% of their mean size), and by 34% in the changes between them, which missed our mark. The first figure is 17% in RPBE, 19% in BEEF-vdW and 19% in r²SCAN+rVV10.", "In random samples, the differences between a case's states and tops moved by a mean 0.01 eV (1% of their mean size) and at most 0.10 eV, in 174 cases, with two more k-points each way in rev-vdW-DF2. Lone atoms' formation energies then moved by a mean 0.01 eV (1% of their mean size) and at most 0.14 eV, in 171 cases. The Bader charges' grid wasn't tested.", "Our DFT code, a second code with its own datasets, differed on the energies between states and tops by a mean 0.02 eV (1% of their mean size) and at most 0.14 eV, in 122 cases, and in r²SCAN+rVV10 by a mean 0.02 eV (1% of their mean size) and at most 0.15 eV, in 122 cases. It didn't repeat the formation energies.", "On lattice sites, a larger slab moved those differences in rev-vdW-DF2 by a mean 0.11 eV (13% of their mean size) and at most 0.53 eV, in 18 cases, and the formation energies by a mean 0.09 eV (5% of their mean size) and at most 0.59 eV, in 20 cases.", "Between the atoms, a larger slab moved those differences in rev-vdW-DF2 by a mean 0.08 eV (4% of their mean size) and at most 0.37 eV, in 9 cases, and the formation energies by a mean 0.05 eV (4% of their mean size) and at most 0.20 eV, in 9 cases.", "With three times the starts, on the same potential, 1 of 119 states and 1 of 15 tops were new or over 0.05 eV lower."], "states": {"on the face": {"formation_energy_eV": {"from": "CH4 less 2 H2, in the gas", "rev-vdW-DF2": 1.78, "RPBE": 2.12, "BEEF-vdW": 1.81, "r²SCAN+rVV10": 1.9, "range": "0.34 eV, 18% of their mean size", "signs": "agree"}, "in_rev-vdW-DF2": {"depth_Å": -1.44, "height_over_the_clean_face's_outermost_atoms_Å": 0.36, "nearest_neighbours_Å": {"Ta": [2.07, 2.14, 2.26], "N": [2.39]}, "bader_charge_e": -1.31, "largest_move_of_a_film_atom_Å": 0.22, "strain_energy_of_the_film_without_its_guests_on_the_structures_mesh_eV": 0.71, "wavenumbers_cm-1": "369 475 593", "it_and_its_neighbours_Å": "C 0.00 0.00 0.36; Ta -1.43 1.25 -0.47; Ta -0.54 -1.76 -0.73; Ta 1.38 0.90 -1.19; N -0.57 -0.06 -1.96"}}, "shallow": {"formation_energy_eV": {"from": "CH4 less 2 H2, in the gas", "rev-vdW-DF2": 2.44, "RPBE": 2.6, "BEEF-vdW": 2.4, "r²SCAN+rVV10": 2.62, "range": "0.22 eV, 9% of their mean size", "signs": "agree"}, "energy_over_that_on_the_face_eV": {"rev-vdW-DF2": 0.66, "RPBE": 0.48, "BEEF-vdW": 0.59, "r²SCAN+rVV10": 0.72, "range": "0.24 eV, 39% of their mean size", "signs": "agree"}, "in_rev-vdW-DF2": {"depth_Å": 0.36, "height_over_the_clean_face's_outermost_atoms_Å": -0.72, "nearest_neighbours_Å": {"N": [1.46], "Ta": [2.13, 2.14, 2.24, 2.25]}, "bader_charge_e": -0.85, "largest_move_of_a_film_atom_Å": 1.49, "strain_energy_of_the_film_without_its_guests_on_the_structures_mesh_eV": 2.0, "wavenumbers_cm-1": "429 538 820", "it_and_its_neighbours_Å": "C 0.00 0.00 -0.72; N -0.08 1.02 0.32; Ta -1.81 1.12 -0.80; Ta -0.73 -1.95 -1.22; Ta 1.67 1.48 -0.53; Ta 0.72 0.10 -2.86"}}, "deep": {"formation_energy_eV": {"from": "CH4 less 2 H2, in the gas", "rev-vdW-DF2": 5.23, "RPBE": 5.55, "BEEF-vdW": 5.26, "r²SCAN+rVV10": 5.61, "range": "0.38 eV, 7% of their mean size", "signs": "agree"}, "energy_over_that_on_the_face_eV": {"rev-vdW-DF2": 3.45, "RPBE": 3.44, "BEEF-vdW": 3.45, "r²SCAN+rVV10": 3.71, "range": "0.27 eV, 8% of their mean size", "signs": "agree"}, "in_rev-vdW-DF2": {"depth_Å": 2.81, "height_over_the_clean_face's_outermost_atoms_Å": -3.85, "nearest_neighbours_Å": {"Ta": [2.02, 2.02, 2.03, 2.04], "N": [2.39, 2.41, 2.41, 2.45, 2.47]}, "bader_charge_e": -1.26, "largest_move_of_a_film_atom_Å": 0.27, "strain_energy_of_the_film_without_its_guests_on_the_structures_mesh_eV": 0.93, "wavenumbers_cm-1": "731 742 779", "it_and_its_neighbours_Å": "C 0.00 0.00 -3.85; Ta 0.50 1.85 -3.21; Ta 1.47 -1.38 -3.69; Ta -1.48 -0.95 -2.83; Ta -0.45 0.45 -5.79; N -1.29 1.22 -2.24; N 2.24 0.66 -3.25; N -2.21 -0.17 -4.81; N 1.30 -0.70 -5.81; N -0.46 -2.39 -4.28"}}}, "barriers": {"rates": "By transition-state theory for one atom, at kT/h over the highest in free energy of the top and the two states, with no tunnelling or count of equivalent paths. Only that atom vibrates, harmonically and as in rev-vdW-DF2, with modes under 50 cm⁻¹ raised to that. At a top it has the two modes across its own motion.", "°C": [200, 300, 400], "from the face to the shallow state": {"route": "PET-MAD's route has 2 saddles, of which DFT tried the highest 2. DFT tried the tops of 3 routes.", "inward": {"barrier_eV": {"rev-vdW-DF2": 1.81, "RPBE": 1.65, "BEEF-vdW": 1.75, "r²SCAN+rVV10": 2.02, "range": "0.37 eV, 20% of their mean size"}, "rev-vdW-DF2_zero_point_change_to_the_top_eV": 0.0, "rev-vdW-DF2_prefactor_at_300_°C_per_s": "6.1e+12", "log10_rate_constant_per_s": {"rev-vdW-DF2": [-6.5, -3.1, -0.7], "RPBE": [-4.8, -1.7, 0.4], "BEEF-vdW": [-5.8, -2.5, -0.3], "r²SCAN+rVV10": [-8.7, -4.9, -2.3], "range": [3.9, 3.2, 2.7]}}, "outward": {"barrier_eV": {"rev-vdW-DF2": 1.15, "RPBE": 1.17, "BEEF-vdW": 1.16, "r²SCAN+rVV10": 1.3, "range": "0.15 eV, 13% of their mean size"}, "rev-vdW-DF2_zero_point_change_to_the_top_eV": -0.02, "rev-vdW-DF2_prefactor_at_300_°C_per_s": "8.0e+12", "log10_rate_constant_per_s": {"rev-vdW-DF2": [0.9, 3.0, 4.5], "RPBE": [0.7, 2.8, 4.4], "BEEF-vdW": [0.8, 2.9, 4.4], "r²SCAN+rVV10": [-0.7, 1.7, 3.4], "range": [1.6, 1.3, 1.1]}}, "top_in_rev-vdW-DF2": {"depth_Å": 0.38, "height_over_the_clean_face's_outermost_atoms_Å": -0.73, "nearest_neighbours_Å": {"N": [1.36], "Ta": [2.16, 2.17, 2.19, 2.29]}, "bader_charge_e": -0.64, "largest_move_of_a_film_atom_Å": 1.33, "strain_energy_of_the_film_without_its_guests_on_the_structures_mesh_eV": 3.55, "wavenumbers_cm-1": "492 909", "it_and_its_neighbours_Å": "C 0.00 0.00 -0.73; N -0.66 0.26 0.43; Ta 0.46 0.14 -2.84; Ta 1.51 1.54 -0.54; Ta -0.93 -1.93 -1.19; Ta -2.00 1.12 -0.83"}, "minima_on_its_two_sides_in_rev-vdW-DF2": {"outer": {"is": "on the face", "depth_Å": -0.03, "eV_against_the_top_on_the_structures_mesh": -0.54}, "inner": {"is": "shallow", "depth_Å": 0.36, "eV_against_the_top_on_the_structures_mesh": -1.11}}}, "from the shallow state to the deep state": {"route": "PET-MAD's route has 6 saddles, of which DFT tried the highest 2.", "methods_in_which_the_top_lies_under_a_state_so_that_the_barrier_is_only_the_rise": ["RPBE"], "inward": {"no_single_barrier_or_rate": "On PET-MAD the route passes a minimum 1.1 eV under this state, at a depth of 1.8 Å, from which it has to climb 3.7 eV. If it is that deep, it would hold the atom, and the top's height wouldn't give the time that this way takes.", "top_over_this_state_eV": {"rev-vdW-DF2": 2.94, "RPBE": 2.91, "BEEF-vdW": 2.86, "r²SCAN+rVV10": 3.07, "range": "0.21 eV, 7% of their mean size"}}, "outward": {"no_single_barrier_or_rate": "In rev-vdW-DF2 on the structures' mesh, the route passes a minimum 0.29 eV under this state, at a depth of 3.2 Å, from which it has to climb 0.35 eV. That minimum would hold the atom, and the top's height wouldn't give the time that this way takes.", "top_over_this_state_eV": {"rev-vdW-DF2": 0.15, "RPBE": -0.04, "BEEF-vdW": 0.0, "r²SCAN+rVV10": 0.08, "range": "0.19 eV, of values near zero"}}, "top_in_rev-vdW-DF2": {"depth_Å": 2.84, "height_over_the_clean_face's_outermost_atoms_Å": -3.73, "nearest_neighbours_Å": {"Ta": [1.99, 1.99, 2.03, 2.11], "N": [2.38, 2.4]}, "bader_charge_e": -1.32, "largest_move_of_a_film_atom_Å": 0.98, "strain_energy_of_the_film_without_its_guests_on_the_structures_mesh_eV": 1.95, "wavenumbers_cm-1": "773 820", "it_and_its_neighbours_Å": "C 0.00 0.00 -3.73; Ta 1.48 -1.34 -3.73; Ta -1.56 -0.89 -2.86; Ta 0.46 1.90 -3.19; Ta -0.47 0.49 -5.73; N 2.22 0.71 -3.24; N -1.35 1.29 -2.23"}, "minima_on_its_two_sides_in_rev-vdW-DF2": {"outer": {"is": "with one of the film's atoms moved by over 1.5 Å", "depth_Å": 3.21, "eV_against_the_top_on_the_structures_mesh": -0.44}, "inner": {"is": "deep", "depth_Å": 2.81, "eV_against_the_top_on_the_structures_mesh": -0.15}}}}, "doubts": ["Some of these results are doubtful; see the notes after them."], "notes_on_the_results": {"doubts": ["The shallow state has one of the film's atoms 1.5 Å off its site, so its energy includes that rearrangement.", "The shallow state isn't the lowest that was found. A structure with one of the film's atoms moved by over 1.5 Å lies 0.90 eV lower, in rev-vdW-DF2 on the structures' mesh, and such structures weren't sought for themselves.", "The deep state isn't the lowest that was found. A structure with one of the film's atoms moved by over 1.5 Å lies 0.29 eV lower, in rev-vdW-DF2 on the structures' mesh, and such structures weren't sought for themselves.", "The top before the shallow state is mainly a motion of other atoms than the one that goes in, so its prefactors are rough.", "The top before the deep state is mainly a motion of other atoms than the one that goes in, so its prefactors are rough."]}, "run_times": ["rev-vdW-DF2 single points on a crystal at several volumes in VASP (6 atoms): 472 s on 16 vCPUs (AMD EPYC).", "RPBE single points on a crystal at several volumes in VASP (6 atoms): 100 s on 16 vCPUs (AMD EPYC).", "BEEF-vdW single points on a crystal at several volumes in VASP (6 atoms): 478 s on 16 vCPUs (AMD EPYC).", "r²SCAN+rVV10 single points on a crystal at several volumes in VASP (6 atoms): 345 s on 16 vCPUs (Intel Xeon).", "a search with the learned potential PET-MAD, 6 runs (90 to 91 atoms): 22 to 11,597 s each on 16 vCPUs (AMD EPYC).", "rev-vdW-DF2 relaxation of a slab in VASP, with the learned potential PET-MAD choosing the steps, 14 runs (90 to 91 atoms): 486 to 1,910 s each on 16 vCPUs (AMD EPYC, Intel Xeon).", "rev-vdW-DF2 single point on a slab in VASP, with Bader's charges by critic2, 6 runs (90 to 91 atoms): 1,184 to 1,532 s each on 16 vCPUs (AMD EPYC).", "RPBE, BEEF-vdW and r²SCAN+rVV10 single points on a slab in VASP, 6 runs (90 to 91 atoms): 4,432 to 6,825 s each on 16 vCPUs (AMD EPYC, Intel Xeon).", "rev-vdW-DF2 test for spin in VASP (90 atoms): 1,275 s on 16 vCPUs (Intel Xeon).", "rev-vdW-DF2 test for spin, force constants of a guest, and single point without it in VASP, 5 runs (91 atoms): 2,133 to 3,480 s each on 16 vCPUs (AMD EPYC, Intel Xeon).", "rev-vdW-DF2 search for a saddle in VASP, with the learned potential PET-MAD choosing the steps, 6 runs (91 atoms): 1,184 to 2,922 s each on 16 vCPUs (AMD EPYC, Intel Xeon).", "rev-vdW-DF2 relaxations from a saddle's two sides in VASP, with the learned potential PET-MAD choosing the steps, 2 runs (91 atoms): 2,090 to 2,285 s each on 16 vCPUs (AMD EPYC).", "rev-vdW-DF2 relaxation of a molecule, and its single points in four functionals, in VASP, 2 runs (2 to 5 atoms): 132 to 153 s each on 16 vCPUs (AMD EPYC)."]}